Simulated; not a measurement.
{"formula": "Rb3ReF8", "space_group": "P6_3mc", "property": "refractive index and optical absorption", "method": {"name": "r²SCAN by independent particles, moved to HSE06's gap, without excitons, local fields, phonons or spin–orbit coupling", "program": "dft", "known_error": "We have no test on magnets, and in our tests on 54 other crystals with direct gaps over 1.2 eV, it missed the refractive index measured below the gap by 3% on average."}, "notes": ["In a magnet one shift for all transitions is crude, and those within an ion's own shell, which colour many such crystals, are missing. If p, d or f levels of Re form a band edge, spin–orbit coupling mixes them, which can brighten a weak or forbidden transition, though not one that parity forbids.", "Spin–orbit coupling, which is left out, may change the gap and this spectrum.", "The onsets share the error of HSE06's gap. In our one test on a magnet of a 4d or 5d metal HSE06's gap was about 2 eV wider than the measured one, and in 44 magnetic insulators of 3d metals it missed by 0.7 eV on average.", "The remaining notes are on the crystal's structure and ground state.", "With spin–orbit coupling a gap in r²SCAN is usually too narrow, so it needn't be nearer the real one than the gap without.", "The magnetic orders were compared without spin–orbit coupling, which is strong on Re, and can change which is lowest.", "r²SCAN can choose the wrong magnetic order, or give one to a crystal that really has none."], "caution": "The crystal's structure or ground state is in some doubt; see the notes after the results.", "values": {"refractive_index_at_long_wavelengths": 1.52, "electronic_permittivity": 2.31, "refractive_index_at_589_nm": 1.53, "refractive_index_at_589_nm_by_polarisation": {"across c": 1.53, "along c": 1.54}, "birefringence_at_long_wavelengths": 0.011, "birefringence_at_589_nm": 0.012, "abbe_number": 68, "onset_of_direct_absorption_at_1_per_μm_eV": 5.2, "onset_above_band_gap_eV": 1.49, "onset_of_direct_absorption_at_10_per_μm_eV": 7.45, "direct_absorption_at_589_nm_per_μm": 0, "efficiency_of_an_ideal_solar_cell_0.5_μm_thick_by_direct_absorption_percent": 0.0}, "structure": {"cell": {"a": 8.535, "c": 6.55}, "sites": [["Rb", "6c", 0.1559, 0.8441, 0], ["Re", "2b", "1/3", "2/3", 0.4924], ["F", "2a", 0, 0, 0.2551], ["F", "2b", "1/3", "2/3", 0.7895], ["F", "6c", 0.2059, 0.7941, 0.5758], ["F", "6c", 0.4345, 0.5655, 0.3045]], "relaxed_in": "r²SCAN", "starting_structure": "a guess, made by putting other elements into another crystal's structure, and relaxing or resizing it with learned potentials"}, "ground_state": {"method": "r²SCAN", "program": "dft", "energy_above_hull_meV_per_atom": 0, "magnetic_order": "ferromagnetic", "kind_of_order_is_decided_in_this_method": false}, "notes_on_the_results": {"notes": ["Every transition is moved up by 1.49 eV, which makes the least direct gap 4.13 eV, as in HSE06. The band gap in HSE06 is 3.71 eV, and without a phonon or the flip of a spin nothing is absorbed between the two.", "The transition across r²SCAN's least direct gap, at L, is forbidden or nearly so: its Kane energy 2|p|²/m is under 0.01 eV. No transition at that point up to 3.0 eV higher has a mean Kane energy of 1 eV.", "Direct absorption that is under 1 per μm, but can still matter in a thick piece, begins at the least direct gap of 4.13 eV.", "The polarisations' onsets lie close together: their spread, from where one reaches 1 per μm to where all do, is 0.01 eV.", "Up to 11 eV, the mean ε₂, smoothed by 0.1 eV, has peaks of 1.4 at 7.7 eV, 2.1 at 8.2 eV, 1.6 at 9.4 eV and 2.5 at 10.1 eV.", "The remaining notes are on the crystal's structure and ground state.", "Learned potentials relaxed some other structures of this formula and put them higher, and DFT didn't calculate them, so one may still be lower.", "The magnetic order is undecided, since the lowest states are too close to rank with confidence.", "Without a U, the gap in r²SCAN of a compound with moments on an open d shell can be several times too narrow."]}, "run_times": {"this_property": ["HSE06 single point with band energies (24 atoms, 36 k-points, bands at 2 k-points, spin-polarised): 3.4 min on 16 vCPUs (Intel Xeon).", "r²SCAN single point with independent-particle optics (24 atoms, 150 k-points, 193 bands, k·p interpolation between the k-points, spin-polarised): 2.3 min on 16 vCPUs (Intel Xeon).", "r²SCAN single point with independent-particle optics (24 atoms, 150 k-points, 1 k-point for the optics, 51 empty bands, spin-polarised): 71 s on 16 vCPUs (Intel Xeon).", "Together these used 1.8 vCPU-hours."]}}